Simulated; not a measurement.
{"formula": "Bi3TaO7", "space_group": "C222_1", "property": "effective masses", "method": {"name": "r²SCAN without spin–orbit coupling or phonons, as the bare bands' conductivity masses, averaged over each edge's carriers at 300 K", "program": "The DFT code and BoltzTraP2 26.3.1", "known_error": "Without spin–orbit coupling, masses in compounds of Tl, Pb, Bi, Po or At can be far off, and in our tests on two lead chalcogenides were about four times the measured ones or more."}, "notes": ["A carrier's mass is the harmonic mean over directions.", "The distance to the next band is the least at one k-point, among the states within 0.1 eV of the edge.", "Spin–orbit coupling on its heavy atoms can change the masses markedly.", "Coordinates of k are in the reciprocal axes of the conventional cell.", "The remaining notes are on the crystal's structure and ground state.", "With spin–orbit coupling a gap in r²SCAN is usually too narrow, so it needn't be nearer the real one than the gap without."], "caution": "The crystal's structure or ground state is in some doubt; see the notes after the results.", "values": {"electron_mass_mₑ": 0.71, "electron_masses_by_direction_mₑ": {"along a": 0.58, "along b": 0.67, "along c": 1.0}, "electron_density_of_states_mass_mₑ": 0.75, "effective_density_of_conduction_states_at_300_K_per_cm3": 1.6e+19, "conduction_bottom_at": "zone-boundary point k = (0, 1, 0)", "distance_to_the_next_conduction_band_eV": 0.26, "hole_mass_mₑ": 2.5, "hole_masses_by_direction_mₑ": {"along a": 1.6, "along b": 2.6, "along c": 5.1}, "hole_density_of_states_mass_mₑ": 5.7, "effective_density_of_valence_states_at_300_K_per_cm3": 3.4e+20, "valence_top_at": "zone-boundary point k = (0.5, 0.5, 0)", "distance_to_the_next_valence_band_eV": 0.0}, "structure": {"cell": {"a": 7.876, "b": 10.931, "c": 7.608}, "sites": [["Bi", "4a", 0.0475, 0, 0], ["Bi", "8c", 0.2388, 0.2553, 0.7573], ["Ta", "4a", 0.5052, 0, 0], ["O", "4b", 0, 0.1354, 0.25], ["O", "4b", 0, 0.5527, 0.25], ["O", "4b", 0, 0.863, 0.25], ["O", "8c", 0.161, 0.3701, 0.0518], ["O", "8c", 0.2027, 0.3855, 0.4612]], "relaxed_in": "r²SCAN", "starting_structure": "a calculated one from the Alexandria database"}, "ground_state": {"method": "r²SCAN", "program": "dft", "energy_above_hull_meV_per_atom": 20, "magnetic_order": "none"}, "notes_on_the_results": {"notes": ["The remaining notes are on the crystal's structure and ground state.", "The crystal lies 20 meV per atom above another structure of this formula, one built by analogy with a form of Gd₃TaO₇, in space group P-1.", "Without spin–orbit coupling, a wide gap in r²SCAN of an oxide of Bi is typically within about 10% of the measured edge of absorption."]}, "run_times": {"this_property": ["r²SCAN single point with band energies, 5 runs (22 atoms, 36 k-points): from 23 s (bands at 39 k-points) to 49 s (bands at 320 k-points) on 16 vCPUs, summing to 3.2 min.", "r²SCAN single point with band energies, 2 runs (22 atoms, 36 k-points): 19 s (bands at 1 k-point) and 26 s (bands at 12 k-points) on 4 vCPUs (AMD EPYC).", "BoltzTraP2, band interpolation and Boltzmann transport (22 atoms, 6 bands, 500 irreducible k-points): 17 s on 4 vCPUs (AMD EPYC).", "Together these used 56 vCPU-minutes."]}}